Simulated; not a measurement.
{"formula": "Mg3Sb2", "space_group": "P-3m1", "property": "point defect", "of": {"defect": "N on Sb's site"}, "method": {"name": "r²SCAN+rVV10 supercell at one k-point, searched from several starting structures in PBEsol, corrected for its size, and set against HSE06's band edges", "program": "VASP 6.6.1, with our DFT code for the band edges and the permittivity, and pydefect 0.10.1 for the correction", "known_error": "This sort of defect wasn't checked systematically, but donors' levels deeper than 0.1 eV were 0.4 eV from measured ones on average, and anion vacancies' 0.6 eV; formation energies were 0.5 eV off for Schottky and Frenkel pairs, nearly all in halides, and a like calculation of neutral oxygen vacancies was 0.8 eV off."}, "notes": ["Charges from +2 to −2 were calculated, in a supercell of 50 atoms whose images lie 10.7 Å apart. There, at one mean-value k-point, away from Γ, VASP relaxed 16 defect structures with PBEsol, and then, with r²SCAN+rVV10, the best at each charge that the defect held. A relaxation stops, often at its first step in the second functional, once it is predicted to gain under 4 meV more in the first or 8 meV in the second, and that gain is counted. One that runs out of steps may have up to 50 meV left. The size correction (after Kumagai and Oba) uses a static permittivity of 25 to 27 by axis.", "N₂ is taken as no richer than at 1000 K and 1 bar, and all else is at 0 K.", "An electron that might trap itself beside it wasn't sought. Only the nearest neighbours are listed, so longer bonds may be left out.", "The remaining notes are on the crystal's structure and ground state.", "A real form can lie above another if it is made at high pressure or temperature. DFT can also misrank two forms, as r²SCAN puts rutile above anatase, and hcp Co above bcc.", "Without spin–orbit coupling, a narrow gap in r²SCAN+rVV10 of a compound of Sb, Te, Hg or Tl can be too wide as well as too narrow.", "With spin–orbit coupling a gap in r²SCAN+rVV10 is usually too narrow, so it needn't be nearer the real one than the gap without."], "caution": "Some of these results are doubtful; see the notes after them.", "values": {"host_band_gap_eV": 0.62, "stable_charges": [0], "transition_levels": [], "formation_energy_with_fermi_level_at_valence_band_top_eV": {"0": 1.61}, "formation_energy_with_fermi_level_in_mid_gap_eV": 1.61, "growth_for_these_energies": {"favours_the_defect": "most", "chemical_potentials_from_elements_at_0_K_eV": {"N": -1.49, "Sb": 0.0}, "in_equilibrium_with": ["solid Mg₃SbN from the Materials Project"]}}, "structure": {"cell": {"a": 4.554, "c": 7.216}, "sites": [["Mg", "1a", 0, 0, 0], ["Mg", "2d", "1/3", "2/3", 0.3666], ["Sb", "2d", "1/3", "2/3", 0.7721]], "relaxed_in": "r²SCAN+rVV10", "starting_structure": "a measured one from the Crystallography Open Database"}, "ground_state": {"method": "r²SCAN+rVV10", "program": "our DFT code", "energy_above_hull_meV_per_atom": 7, "magnetic_order": "none"}, "notes_on_the_results": {"notes": ["Aligned by the mean electrostatic potential, HSE06's valence-band top lies 0.16 eV below r²SCAN+rVV10's, and its conduction-band bottom 0.06 eV below r²SCAN+rVV10's, whose gap is 0.52 eV with the supercell's settings. These values leave out spin–orbit coupling, which narrows the ground state's gap by 0.12 eV. Unless it is said below, a deep level stays put while those edges move, so its depth changes by that edge's shift.", "The defect is neutral at every Fermi level, with no level in the gap.", "At a charge of 0, it has 4 Mg at 2.03 Å, where Sb had 7 Mg at 2.81 to 3.10 Å (of which 3 Mg are now 4.08 to 4.14 Å away), and lies 1.1 Å off the site.", "With the Fermi level at the valence-band top, the formation energy is 4.75 eV at a charge of +2. By these runs that charge is never stable, and in a larger cell the defect may not keep it.", "The remaining notes are on the crystal's structure and ground state.", "The crystal lies 7 meV per atom above another structure of this formula, one from the Materials Project in space group Ia-3."]}, "run_times": {"this_property": ["Our DFT code, r²SCAN single point, 2 runs (5 atoms): 3 s (100 k-points) and 4 s (320 k-points) on 4 vCPUs (AMD EPYC).", "Our DFT code, r²SCAN single point with band energies, 4 runs (5 atoms): from 4 s (240 k-points, bands at 12 k-points) to 7 s (240 k-points, bands at 118 k-points) on 4 vCPUs (AMD EPYC), summing to 23 s.", "Our DFT code, HSE06 single point with band energies (5 atoms, 144 k-points, bands at 2 k-points): 33 s on 16 vCPUs (AMD EPYC).", "Our DFT code, r²SCAN DFPT Γ-point phonons, permittivity and Born charges with their ground state (5 atoms, 144 k-points, 1,152-point k-mesh for the density and further k-points of its own for the field's response): 46 s on 16 vCPUs (AMD EPYC).", "pydefect, finite-size charge corrections, 14 runs: 2 to 3 s each on 4 vCPUs (AMD EPYC), summing to 34 s.", "Its runs, timed or not, include those on the perfect crystal, and any on an element, but not those behind its hull of competing phases."]}}